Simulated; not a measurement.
{"formula": "InAlCrF6", "space_group": "C2", "property": "electric field gradients and quadrupole couplings", "method": {"name": "r²SCAN+U (U = 1 eV on Cr)", "program": "dft", "known_error": "In our tests on 74 crystals, none a known magnet or with a U, 83 quadrupole couplings lay typically 10% from the measured ones, but small ones can be far off, and in four salts with nearly degenerate d orbitals Fe's Mössbauer splittings were mostly 1.6 to 3 times too large."}, "notes": ["The gradients are for atoms at rest. Vzz is the tensor's principal value of largest size. A coupling is the size of eQVzz/h, for the isotope's tabulated quadrupole moment Q (Stone, IAEA, INDC(NDS)-0833, 2021). A site's number counts its element's sites in the structure's order.", "Spin–orbit coupling is left out, which can move the gradients at and beside In. In our tests it moved some heavy elements' by next to nothing, and Bi's in Bi₂Se₃ by over half.", "The gradients are those of the magnetic state, whose order, uneven filling of the orbitals or slight distortion can give a site a gradient or an asymmetry that the structure's symmetry forbids. Where it makes a site's atoms differ, the largest is given. An NQR line leaves out the hyperfine field of that order, which would split it.", "The remaining notes are on the crystal's structure and ground state.", "In our tests on five chlorides and bromides, the gap in r²SCAN with a U was up to 1.5 eV too narrow. We have tested no fluoride, whose gap may be several eV too narrow.", "r²SCAN+U can choose the wrong magnetic order, or give one to a crystal that really has none."], "caution": "Some of these results are doubtful; see the notes after them.", "structure": {"cell": {"a": 5.537, "b": 8.86, "c": 5.88, "beta": 91.19}, "sites": [["In", "2a", 0, 0, 0], ["Al", "2b", 0, 0.3226, 0.5], ["Cr", "2b", 0, 0.6607, 0.5], ["F", "4c", 0.1165, 0.4801, 0.6758], ["F", "4c", 0.1304, 0.189, 0.6928], ["F", "4c", 0.2144, 0.816, 0.6516]], "relaxed_in": "r²SCAN+U (U = 1 eV on Cr)", "starting_structure": "a calculated one from the Alexandria database"}, "values": {"sites": {"In": {"Vzz_1e21_V_per_m2": 3.25, "asymmetry": 0.74, "isotope": "115In", "quadrupole_coupling_size_MHz": 60.7, "highest_NQR_line_MHz": 9.65}, "Al": {"Vzz_1e21_V_per_m2": 0.6, "asymmetry": 0.35, "Vzz_axis": "at 81° to its shortest bond (to F)", "isotope": "27Al", "quadrupole_coupling_size_MHz": 2.12, "highest_NQR_line_MHz": 0.621}, "Cr": {"Vzz_1e21_V_per_m2": -6.9, "asymmetry": 0.48, "isotope": "53Cr", "quadrupole_coupling_size_MHz": 25.0, "highest_NQR_line_MHz": 13.0}, "F1": {"Vzz_1e21_V_per_m2": -6.02, "asymmetry": 0.87}, "F2": {"Vzz_1e21_V_per_m2": 5.97, "asymmetry": 0.65}, "F3": {"Vzz_1e21_V_per_m2": 6.73, "asymmetry": 0.9}}}, "ground_state": {"method": "r²SCAN+U", "program": "dft", "energy_above_hull_meV_per_atom": 105, "magnetic_order": "ferromagnetic", "kind_of_order_is_decided_in_this_method": false}, "notes_on_the_results": {"notes": ["By Löwdin's projections, Al's p orbital along the axis of Vzz holds 0.37 electrons, and the two across it 0.38 each on average. These counts move charge from anions to cations, so they compare only between sites with like neighbours, and to about 0.03 electron. In our tests an imbalance of under 0.2 electron followed the gradient poorly.", "Where the asymmetry is near 1, Vzz's sign and axis say little.", "The remaining notes are on the crystal's structure and ground state.", "The magnetic order is undecided, since the lowest states are too close to rank with confidence.", "The gap depends on the order: in r²SCAN+U and on the same k-points, another state, with opposed spins and no net moment, has a gap that is 0.07 eV wider.", "The electrons with a U may settle in several states, and this is the lowest that a search found in this cell."]}, "run_times": {"this_property": ["r²SCAN+U single point with electric field gradients (9 atoms, 360 k-points, spin-polarised): 23 s on 16 vCPUs (AMD EPYC).", "r²SCAN+U single point (9 atoms, 360 k-points, spin-polarised): 38 s on 16 vCPUs (AMD EPYC).", "Together these used 16 vCPU-minutes."]}}